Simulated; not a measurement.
{"material": "ZrGe on 4H-SiC(000-1)", "family": "contacts to silicon carbide", "design": {"semiconductor": "4H-SiC", "face": "(000-1)", "contact": "ZrGe"}, "name": "ZrGe on 4H-SiC(000-1)", "semiconductor": "4H-SiC", "semiconductor_face": "(000-1)", "contact": "ZrGe", "contact_structure": "FeB type", "contact_space_group": "Pnma", "spin": "none, so any magnetic order is left out", "terminating_element": null, "segregated_element": null, "method": "Periodic cells of alternating semiconductor and contact, each with two interfaces and its own orientation of the contact, which takes the strain. The learned potential PET-MAD chose each cell's endings and arrangement. Our DFT code then relaxed all but the semiconductor's middle in r²SCAN (PAW, 480 eV). A barrier joins r²SCAN's Fermi level to the bulk's HSE06 band edges through the electrostatic potential in that middle, with spin–orbit coupling in the valence edge. It is the named face's, and the interface energy is the mean of that face's and the opposite one's. The interface energy is against the bulk semiconductor and the strained contact, whose strain energy is the learned potential's, at the chemical potentials given, which are in the middle of any range that is left free, and against the pure element for any added atoms. That with no reservoir has each cell at the potentials that favour it least, of those that the two crystals allow. A relaxation has settled once its forces are under 0.12 eV/Å and the next step promises under 0.03 eV, or once they are under 0.35 eV/Å and two steps have gained under 0.03 eV.", "check_against_measurements": {"summary": "This method failed its comparison with measurements on such contacts. Against 8 published barriers of cleanly laid or reacted contacts on bare 6H-SiC, it was 0.39 eV off (root mean square), and 0.18 eV too high on average. Seven more, on oxygen-covered 3C-SiC, were 0.71 eV too low. Over all 15, the difference between two contacts was 0.51 eV off, which is worse than the 0.41 eV of predicting none, and had the right sign in only 12 of 23 pairs that differ by 0.2 eV or more. Most compounds, and interface energies, are unchecked. The calculated gaps are 0.11 to 0.14 eV under the measured ones in Hara's thesis (Kyoto University). So these values are this method's, and aren't known to be a real contact's.", "properties": {}}, "notes": ["on this polar face the barrier is rough, as the potential's slope in the semiconductor's middle is followed in a straight line to the face", "every interface is clean and at 0 K; the search lets the outer 3 to 4 Å of each crystal mix, which for a reactive metal can take up most or all of the contact, as that may be only 11 Å thick", "the search is short and can miss the lowest arrangement, and the barriers have no image lowering or band bending", "the k-mesh is shifted to leave out the zone's centre, so states at a band's very edge aren't sampled; a negative barrier means that the Fermi level lies in the band, and its size is rough", "VASP supplied the band edges' small steps from the k-mesh to the true extrema, and the spin–orbit shift", "the search could add or remove outer atoms, so the element that meets the contact needn't be the one that usually ends this face"], "electron_barrier_eV": 1.23, "hole_barrier_eV": 1.91, "hse06_band_gap_eV": 3.14, "interface_energy_J_per_m2": 1.97, "interface_energy_with_no_reservoir_J_per_m2": 2.56, "values_are": "means over the cells", "cells_without_a_result": 0, "barrier_standard_error_eV": 0.19, "barrier_standard_error_is": "from the 0.27 eV by which such a contact's cells usually scatter", "chemical_potentials_against_the_elements_eV": {"Si": -0.36, "C": -0.36, "Zr": -0.88, "Ge": -0.88}, "cells": [{"contact_face": "(100)", "contact_strains_percent": [4.8, -1.5], "area_angstrom2": 65.5, "formula": "C72Ge24Si73Zr30", "electron_barrier_eV": 1.19, "hole_barrier_eV": 1.94, "interface_energy_J_per_m2": 1.76, "rough_electron_barrier_at_the_opposite_face_eV": 1.16, "k_mesh": [6, 2, 1], "largest_force_eV_per_angstrom": 0.135, "relaxation_settled": true, "thickest_mixed_layer_angstrom": 0.0, "contact_atoms": 54, "contact_atoms_over_3.6_angstrom_from_the_semiconductors": 41, "structure_from_the_learned_potential": {"lattice_angstrom": [[4.614, 2.664, 0.0], [-6.152, 10.655, 0.0], [1.83, 0.482, 39.055]], "species": ["Ge", "Ge", "Ge", "Ge", "Ge", "Ge", "Zr", "Zr", "Zr", "Zr", "Zr", "Zr", "Si", "Si", "Si", "Si", "Si", "Si", "Si", "Si", "Si", "C", "C", "C", "C", "C", "C", "C", "C", "Si", "Si", "Si", "Si", "Si", "Si", "Si", "Si", "C", "C", "C", "C", "C", "C", "C", "C", "Si", "Si", "Si", "Si", "Si", "Si", "Si", "Si", "C", "C", "C", "C", "C", "C", "C", "C", "Si", "Si", "Si", "Si", "Si", "Si", "Si", "Si", "C", "C", "C", "C", "C", "C", "C", "C", "Si", "Si", "Si", "Si", "Si", "Si", "Si", "Si", "C", "C", "C", "C", "C", "C", "C", "C", "Si", "Si", "Si", "Si", "Si", "Si", "Si", "Si", "C", "C", "C", "C", "C", "C", "C", "C", "Si", "Si", "Si", "Si", "Si", "Si", "Si", "Si", "C", "C", "C", "C", "C", "C", "C", "C", "Si", "Si", "Si", "Si", "Si", "Si", "Si", "Si", "C", "C", "C", "C", "C", "C", "C", "C", "Si", "Si", "Si", "Si", "Si", "Si", "Si", "Si", "C", "C", "C", "C", "C", "C", "C", "C", "Zr", "Zr", "Zr", "Zr", "Zr", "Zr", "Ge", "Ge", "Ge", "Ge", "Ge", "Ge", "Zr", "Zr", "Zr", "Zr", "Zr", "Zr", "Ge", "Ge", "Ge", "Ge", "Ge", "Ge", "Zr", "Zr", "Zr", "Zr", "Zr", "Zr", "Ge", "Ge", "Ge", "Ge", "Ge", "Ge", "Zr", "Zr", "Zr", "Zr", "Zr", "Zr"], "cartesian_positions_angstrom": [[1.118, 4.622, -14.846], [-3.118, 11.967, -14.835], [-1.027, 8.274, -14.712], [0.492, 2.064, -14.418], [-1.444, 5.486, -14.174], [-3.659, 9.326, -14.156], [3.017, 3.527, -12.884], [1.179, 6.6, -12.899], [-1.388, 11.074, -12.855], [-2.664, 7.34, -12.548], [-0.16, 3.751, -12.469], [-4.524, 11.322, -12.466], [-0.404, 8.658, -12.342], [1.526, 2.662, -10.486], [2.988, 5.329, -10.479], [-1.581, 13.248, -10.482], [-0.008, 5.424, -10.403], [-3.002, 10.601, -10.402], [-3.068, 5.386, -10.336], [-4.552, 7.963, -10.334], [-1.48, 8.025, -10.183], [-0.035, 3.564, -9.893], [-4.622, 11.512, -9.892], [3.056, 3.542, -9.858], [-1.504, 11.514, -9.771], [1.53, 6.257, -9.759], [-1.528, 6.241, -9.69], [-3.048, 8.877, -9.69], [0.043, 8.901, -9.614], [-0.014, 3.559, -7.953], [-4.617, 11.532, -7.953], [3.069, 3.551, -7.936], [-1.53, 11.534, -7.87], [1.533, 6.23, -7.864], [-1.534, 6.223, -7.808], [-3.069, 8.882, -7.808], [0.013, 8.887, -7.764], [-0.002, 1.778, -7.331], [-3.085, 12.43, -7.312], [1.53, 4.434, -7.31], [-4.621, 9.78, -7.262], [-1.532, 4.431, -7.26], [-1.539, 9.78, -7.21], [0.007, 7.099, -7.208], [-3.062, 7.113, -7.188], [-3.084, 12.435, -5.38], [-0.001, 1.778, -5.392], [-1.541, 9.778, -5.324], [-4.62, 9.78, -5.353], [0.006, 7.098, -5.324], [-3.069, 7.108, -5.312], [1.537, 4.433, -5.379], [-1.532, 4.43, -5.352], [-1.545, 11.556, -4.727], [1.533, 0.898, -4.739], [-0.001, 8.88, -4.709], [-3.082, 8.889, -4.712], [1.544, 6.205, -4.726], [-1.533, 6.207, -4.712], [3.078, 3.553, -4.749], [0.006, 3.546, -4.738], [-1.538, 11.543, -2.832], [1.538, 0.888, -2.832], [0.0, 8.879, -2.832], [-3.076, 8.879, -2.832], [1.538, 6.215, -2.832], [-1.538, 6.215, -2.832], [3.076, 3.552, -2.832], [0.0, 3.552, -2.832], [0.0, 10.655, -2.209], [-3.076, 10.655, -2.209], [-3.076, 5.327, -2.209], [-1.538, 7.991, -2.209], [-1.538, 2.664, -2.209], [0.0, 5.327, -2.209], [0.0, 0.0, -2.209], [1.538, 2.664, -2.209], [0.0, 10.655, -0.315], [-3.076, 10.655, -0.315], [-3.076, 5.327, -0.315], [-1.538, 7.991, -0.315], [-1.538, 2.664, -0.315], [0.0, 5.327, -0.315], [0.0, 0.0, -0.315], [1.538, 2.664, -0.315], [-1.538, 11.543, 0.315], [1.538, 0.888, 0.315], [0.0, 8.879, 0.315], [-3.076, 8.879, 0.315], [1.538, 6.215, 0.315], [-1.538, 6.215, 0.315], [3.076, 3.552, 0.315], [0.0, 3.552, 0.315], [-1.538, 11.543, 2.203], [1.538, 0.888, 2.203], [0.0, 8.879, 2.203], [-3.076, 8.879, 2.203], [1.538, 6.215, 2.203], [-1.538, 6.215, 2.203], [3.076, 3.552, 2.203], [0.0, 3.552, 2.203], [-3.076, 12.431, 2.826], [0.0, 1.776, 2.826], [-1.538, 9.767, 2.826], [-4.614, 9.767, 2.826], [0.0, 7.103, 2.826], [-3.076, 7.103, 2.826], [1.538, 4.44, 2.826], [-1.538, 4.44, 2.826], [-3.082, 12.436, 4.718], [-0.001, 1.778, 4.725], [-1.538, 9.767, 4.71], [-4.615, 9.772, 4.716], [0.001, 7.094, 4.718], [-3.072, 7.099, 4.716], [1.54, 4.44, 4.729], [-1.536, 4.437, 4.725], [-1.546, 11.549, 5.335], [1.533, 0.892, 5.363], [0.003, 8.868, 5.335], [-3.075, 8.879, 5.336], [1.542, 6.214, 5.372], [-1.536, 6.208, 5.363], [3.077, 3.554, 5.371], [0.002, 3.552, 5.366], [-1.563, 11.547, 7.205], [-0.008, 8.852, 7.204], [-3.077, 8.877, 7.212], [0.013, 3.557, 7.254], [3.084, 3.555, 7.26], [-1.534, 6.209, 7.252], [1.546, 6.217, 7.261], [1.537, 0.892, 7.252], [-0.025, 10.638, 7.758], [-1.543, 7.984, 7.845], [-3.082, 10.651, 7.848], [0.014, 5.324, 7.889], [1.545, 2.674, 7.889], [-1.521, 2.67, 7.903], [-6.149, 10.65, 7.892], [-3.078, 5.328, 7.892], [-0.085, 10.601, 9.591], [-1.605, 7.998, 9.744], [-3.1, 10.591, 9.749], [-1.522, 2.669, 9.802], [0.043, 5.37, 9.788], [1.597, 2.677, 9.789], [1.479, 8.057, 9.795], [-1.506, 13.233, 9.796], [-3.177, 8.817, 10.276], [-1.508, 6.25, 10.418], [-4.567, 11.549, 10.42], [-1.552, 11.459, 10.419], [-0.081, 8.906, 10.419], [1.549, 6.234, 10.481], [3.1, 3.545, 10.486], [0.042, 3.574, 10.504], [-1.644, 4.61, 12.016], [0.094, 1.6, 12.022], [-4.292, 8.21, 12.128], [1.509, 4.433, 12.473], [-2.886, 11.78, 12.453], [-0.499, 7.618, 12.454], [-2.991, 6.428, 13.662], [-5.167, 10.205, 13.69], [-1.035, 2.962, 13.99], [-2.346, 9.314, 13.942], [-0.393, 5.585, 14.34], [1.554, 2.208, 14.348], [1.692, 6.952, 15.365], [-0.295, 10.492, 15.275], [3.773, 3.341, 15.378], [0.446, 3.825, 16.344], [-1.64, 7.412, 16.136], [-3.623, 10.868, 16.141], [2.804, 5.205, 17.267], [0.782, 8.781, 17.207], [-1.23, 12.276, 17.213], [0.326, 6.196, 17.866], [-1.656, 9.688, 17.801], [2.434, 2.539, 17.866], [-1.874, 4.911, 18.809], [-3.852, 8.406, 18.783], [0.198, 1.295, 18.776], [1.458, 4.435, 19.766], [-0.554, 8.012, 19.801], [-2.586, 11.477, 19.759], [-0.931, 3.057, 20.672], [-2.955, 6.604, 20.784], [-4.988, 10.112, 20.677], [-0.52, 5.683, 21.378], [-2.531, 9.165, 21.395], [1.541, 2.075, 21.289], [1.729, 6.899, 22.367], [-0.348, 10.498, 22.376], [3.774, 3.371, 22.202], [0.427, 3.811, 23.189], [-1.582, 7.387, 23.383], [-3.669, 10.918, 23.204]]}, "structure_relaxed_in_r2scan": {"lattice_angstrom": [[4.614, 2.664, 0.0], [-6.152, 10.655, 0.0], [1.842, 0.478, 39.105]], "species": ["Ge", "Ge", "Ge", "Ge", "Ge", "Ge", "Zr", "Zr", "Zr", "Zr", "Zr", "Zr", "Si", "Si", "Si", "Si", "Si", "Si", "Si", "Si", "Si", "C", "C", "C", "C", "C", "C", "C", "C", "Si", "Si", "Si", "Si", "Si", "Si", "Si", "Si", "C", "C", "C", "C", "C", "C", "C", "C", "Si", "Si", "Si", "Si", "Si", "Si", "Si", "Si", "C", "C", "C", "C", "C", "C", "C", "C", "Si", "Si", "Si", "Si", "Si", "Si", "Si", "Si", "C", "C", "C", "C", "C", "C", "C", "C", "Si", "Si", "Si", "Si", "Si", "Si", "Si", "Si", "C", "C", "C", "C", "C", "C", "C", "C", "Si", "Si", "Si", "Si", "Si", "Si", "Si", "Si", "C", "C", "C", "C", "C", "C", "C", "C", "Si", "Si", "Si", "Si", "Si", "Si", "Si", "Si", "C", "C", "C", "C", "C", "C", "C", "C", "Si", "Si", "Si", "Si", "Si", "Si", "Si", "Si", "C", "C", "C", "C", "C", "C", "C", "C", "Si", "Si", "Si", "Si", "Si", "Si", "Si", "Si", "C", "C", "C", "C", "C", "C", "C", "C", "Zr", "Zr", "Zr", "Zr", "Zr", "Zr", "Ge", "Ge", "Ge", "Ge", "Ge", "Ge", "Zr", "Zr", "Zr", "Zr", "Zr", "Zr", "Ge", "Ge", "Ge", "Ge", "Ge", "Ge", "Zr", "Zr", "Zr", "Zr", "Zr", "Zr", "Ge", "Ge", "Ge", "Ge", "Ge", "Ge", "Zr", "Zr", "Zr", "Zr", "Zr", "Zr"], "cartesian_positions_angstrom": [[1.072, 4.612, -14.903], [-3.162, 11.942, -14.899], [-1.07, 8.265, -14.782], [0.528, 2.081, -14.393], [-1.432, 5.462, -14.242], [-3.678, 9.345, -14.24], [2.968, 3.493, -13.049], [1.107, 6.611, -13.019], [-1.411, 10.968, -13.02], [-2.735, 7.298, -12.651], [-0.207, 3.758, -12.448], [-4.54, 11.259, -12.449], [-0.461, 8.611, -12.435], [1.524, 2.656, -10.501], [2.971, 5.293, -10.489], [-1.621, 13.247, -10.488], [0.025, 5.442, -10.394], [-2.965, 10.621, -10.394], [-3.029, 5.368, -10.393], [-4.558, 8.012, -10.393], [-1.506, 8.011, -10.254], [-0.042, 3.566, -9.898], [-4.623, 11.5, -9.897], [3.041, 3.532, -9.806], [-1.502, 11.538, -9.717], [1.551, 6.25, -9.718], [-1.506, 6.236, -9.681], [-3.044, 8.897, -9.682], [0.04, 8.903, -9.68], [-0.02, 3.556, -7.951], [-4.621, 11.524, -7.951], [3.06, 3.542, -7.914], [-1.528, 11.536, -7.852], [1.538, 6.228, -7.852], [-1.527, 6.221, -7.816], [-3.066, 8.887, -7.817], [0.015, 8.889, -7.815], [-0.004, 1.774, -7.32], [-3.092, 12.422, -7.289], [1.523, 4.431, -7.289], [-4.615, 9.778, -7.243], [-1.528, 4.433, -7.243], [-1.528, 9.773, -7.207], [0.01, 7.11, -7.208], [-3.064, 7.111, -7.201], [-3.085, 12.43, -5.375], [0.0, 1.776, -5.389], [-1.535, 9.772, -5.33], [-4.616, 9.778, -5.35], [0.006, 7.104, -5.331], [-3.071, 7.106, -5.325], [1.532, 4.433, -5.374], [-1.529, 4.433, -5.35], [-1.542, 11.552, -4.722], [1.533, 0.895, -4.73], [0.002, 8.88, -4.705], [-3.079, 8.886, -4.711], [1.544, 6.208, -4.722], [-1.533, 6.21, -4.711], [3.076, 3.552, -4.744], [0.004, 3.545, -4.73], [-1.538, 11.543, -2.832], [1.538, 0.888, -2.832], [0.0, 8.879, -2.832], [-3.076, 8.879, -2.832], [1.538, 6.215, -2.832], [-1.538, 6.215, -2.832], [3.076, 3.552, -2.832], [0.0, 3.552, -2.832], [0.0, 10.655, -2.209], [-3.076, 10.655, -2.209], [-3.076, 5.327, -2.209], [-1.538, 7.991, -2.209], [-1.538, 2.664, -2.209], [0.0, 5.327, -2.209], [0.0, 0.0, -2.209], [1.538, 2.664, -2.209], [0.0, 10.655, -0.315], [-3.076, 10.655, -0.315], [-3.076, 5.327, -0.315], [-1.538, 7.991, -0.315], [-1.538, 2.664, -0.315], [0.0, 5.327, -0.315], [0.0, 0.0, -0.315], [1.538, 2.664, -0.315], [-1.538, 11.543, 0.315], [1.538, 0.888, 0.315], [0.0, 8.879, 0.315], [-3.076, 8.879, 0.315], [1.538, 6.215, 0.315], [-1.538, 6.215, 0.315], [3.076, 3.552, 0.315], [0.0, 3.552, 0.315], [-1.538, 11.543, 2.203], [1.538, 0.888, 2.203], [0.0, 8.879, 2.203], [-3.076, 8.879, 2.203], [1.538, 6.215, 2.203], [-1.538, 6.215, 2.203], [3.076, 3.552, 2.203], [0.0, 3.552, 2.203], [-3.076, 12.431, 2.826], [0.0, 1.776, 2.826], [-1.538, 9.767, 2.826], [-4.614, 9.767, 2.826], [0.0, 7.103, 2.826], [-3.076, 7.103, 2.826], [1.538, 4.44, 2.826], [-1.538, 4.44, 2.826], [-3.078, 12.438, 4.719], [0.002, 1.78, 4.726], [-1.534, 9.77, 4.712], [-4.611, 9.774, 4.717], [0.005, 7.097, 4.72], [-3.069, 7.102, 4.717], [1.542, 4.442, 4.728], [-1.533, 4.44, 4.726], [-1.54, 11.552, 5.333], [1.538, 0.895, 5.359], [0.007, 8.873, 5.334], [-3.071, 8.882, 5.336], [1.545, 6.217, 5.366], [-1.533, 6.212, 5.36], [3.08, 3.557, 5.366], [0.006, 3.555, 5.363], [-1.554, 11.549, 7.209], [-0.003, 8.862, 7.21], [-3.069, 8.884, 7.218], [0.018, 3.562, 7.256], [3.086, 3.56, 7.262], [-1.53, 6.215, 7.256], [1.55, 6.22, 7.263], [1.542, 0.896, 7.255], [-0.016, 10.646, 7.771], [-1.535, 7.992, 7.844], [-3.073, 10.658, 7.845], [0.017, 5.329, 7.891], [1.548, 2.678, 7.89], [-1.514, 2.677, 7.887], [-6.145, 10.653, 7.881], [-3.075, 5.334, 7.885], [-0.052, 10.622, 9.609], [-1.585, 8.016, 9.748], [-3.076, 10.602, 9.749], [-1.525, 2.668, 9.789], [0.036, 5.372, 9.796], [1.593, 2.672, 9.795], [1.48, 8.056, 9.792], [-1.511, 13.237, 9.787], [-3.147, 8.838, 10.293], [-1.514, 6.257, 10.414], [-4.566, 11.542, 10.412], [-1.537, 11.475, 10.428], [-0.06, 8.916, 10.43], [1.558, 6.225, 10.454], [3.096, 3.561, 10.453], [0.028, 3.565, 10.497], [-1.673, 4.617, 12.008], [0.092, 1.552, 12.019], [-4.372, 8.166, 12.128], [1.485, 4.405, 12.478], [-2.906, 11.54, 12.518], [-0.707, 7.714, 12.513], [-3.073, 6.405, 13.694], [-5.226, 10.131, 13.73], [-0.972, 2.991, 13.967], [-2.488, 9.23, 14.127], [-0.393, 5.628, 14.333], [1.594, 2.181, 14.345], [1.723, 6.936, 15.382], [-0.336, 10.456, 15.321], [3.775, 3.369, 15.394], [0.448, 3.822, 16.333], [-1.667, 7.36, 16.175], [-3.682, 10.863, 16.179], [2.812, 5.202, 17.284], [0.742, 8.734, 17.24], [-1.29, 12.256, 17.235], [0.31, 6.162, 17.865], [-1.73, 9.646, 17.82], [2.397, 2.53, 17.866], [-1.899, 4.875, 18.841], [-3.936, 8.365, 18.822], [0.164, 1.266, 18.806], [1.435, 4.41, 19.756], [-0.612, 7.959, 19.79], [-2.641, 11.461, 19.752], [-0.954, 3.034, 20.694], [-3.011, 6.565, 20.78], [-5.032, 10.091, 20.698], [-0.526, 5.651, 21.39], [-2.566, 9.155, 21.391], [1.516, 2.063, 21.289], [1.723, 6.887, 22.383], [-0.368, 10.489, 22.382], [3.747, 3.352, 22.219], [0.436, 3.766, 23.205], [-1.599, 7.373, 23.365], [-3.705, 10.932, 23.203]]}}, {"contact_face": "(001)", "contact_strains_percent": [4.0, -0.8], "area_angstrom2": 57.4, "formula": "C64Ge17Si64Zr21", "electron_barrier_eV": 1.26, "hole_barrier_eV": 1.87, "interface_energy_J_per_m2": 2.18, "rough_electron_barrier_at_the_opposite_face_eV": 1.18, "k_mesh": [4, 4, 1], "largest_force_eV_per_angstrom": 0.07, "relaxation_settled": true, "thickest_mixed_layer_angstrom": 0.1, "contact_atoms": 38, "contact_atoms_over_3.6_angstrom_from_the_semiconductors": 22, "structure_from_the_learned_potential": {"lattice_angstrom": [[6.152, 5.327, 0.0], [-7.689, 2.664, 0.0], [-2.876, 0.242, 36.226]], "species": ["Ge", "Ge", "Zr", "Zr", "Ge", "Zr", "Zr", "Ge", "C", "Zr", "Zr", "Ge", "Si", "Si", "Si", "Si", "Si", "Si", "Si", "C", "C", "C", "C", "C", "C", "C", "Si", "Si", "Si", "Si", "Si", "Si", "Si", "C", "C", "C", "C", "C", "C", "C", "Si", "Si", "Si", "Si", "Si", "Si", "Si", "C", "C", "C", "C", "C", "C", "C", "Si", "Si", "Si", "Si", "Si", "Si", "Si", "C", "C", "C", "C", "C", "C", "C", "Si", "Si", "Si", "Si", "Si", "Si", "Si", "C", "C", "C", "C", "C", "C", "C", "Si", "Si", "Si", "Si", "Si", "Si", "Si", "C", "C", "C", "C", "C", "C", "C", "Si", "Si", "Si", "Si", "Si", "Si", "Si", "C", "C", "C", "C", "C", "C", "C", "Si", "Si", "Si", "Si", "Si", "Si", "Si", "C", "C", "C", "C", "C", "C", "C", "Si", "Si", "Si", "Si", "Si", "Si", "Si", "C", "C", "C", "C", "C", "C", "C", "Zr", "Zr", "Si", "Zr", "Zr", "Ge", "Zr", "Ge", "Zr", "Ge", "Ge", "Zr", "Ge", "Ge", "Zr", "Zr", "Zr", "Zr", "Ge", "Ge", "Ge", "Ge", "Zr", "Zr", "Zr", "Zr", "Ge", "Ge"], "cartesian_positions_angstrom": [[-4.744, 4.091, -15.034], [-1.686, 6.742, -15.048], [1.139, 6.612, -14.923], [-1.901, 3.92, -14.868], [3.868, 3.453, -13.253], [0.99, 3.158, -13.302], [-1.544, 0.908, -13.291], [-6.49, 3.129, -13.042], [-1.341, 3.138, -12.527], [-3.663, 3.487, -12.456], [-1.227, 5.838, -12.408], [1.912, 5.74, -12.476], [-1.457, 2.767, -10.586], [1.553, 2.667, -10.495], [-7.672, 2.665, -10.465], [-3.108, 5.334, -10.378], [3.03, 5.366, -10.355], [0.107, 5.306, -10.239], [-4.682, 2.604, -10.263], [-1.532, 0.943, -9.923], [-1.527, 6.209, -9.823], [-3.064, 3.533, -9.833], [3.071, 3.582, -9.786], [0.036, 3.529, -9.733], [-6.191, 3.564, -9.75], [1.558, 6.218, -9.579], [-1.532, 0.911, -7.931], [-3.073, 3.546, -7.905], [-1.533, 6.219, -7.894], [3.069, 3.557, -7.884], [0.005, 3.54, -7.857], [-6.17, 3.556, -7.865], [1.547, 6.212, -7.753], [4.615, 4.457, -7.299], [-1.543, 4.444, -7.277], [-4.611, 4.437, -7.279], [-0.013, 1.773, -7.25], [-3.05, 1.787, -7.245], [-0.015, 7.11, -7.233], [1.538, 4.421, -7.218], [-0.006, 1.775, -5.35], [1.539, 4.43, -5.334], [-4.61, 4.44, -5.364], [4.614, 4.447, -5.371], [-3.062, 1.784, -5.345], [-1.542, 4.445, -5.362], [-0.009, 7.11, -5.341], [-6.151, 3.558, -4.725], [3.084, 3.55, -4.728], [-3.075, 3.557, -4.726], [-1.544, 6.218, -4.728], [-1.536, 0.886, -4.722], [-0.007, 3.552, -4.723], [1.54, 6.218, -4.727], [-6.152, 3.552, -2.832], [3.076, 3.552, -2.832], [-3.076, 3.552, -2.832], [-1.538, 6.215, -2.832], [-1.538, 0.888, -2.832], [0.0, 3.552, -2.832], [1.538, 6.215, -2.832], [-4.614, 2.664, -2.209], [-3.076, 5.327, -2.209], [-1.538, 2.664, -2.209], [0.0, 5.327, -2.209], [0.0, 0.0, -2.209], [1.538, 2.664, -2.209], [3.076, 5.327, -2.209], [-4.614, 2.664, -0.315], [-3.076, 5.327, -0.315], [-1.538, 2.664, -0.315], [0.0, 5.327, -0.315], [0.0, 0.0, -0.315], [1.538, 2.664, -0.315], [3.076, 5.327, -0.315], [-6.152, 3.552, 0.315], [3.076, 3.552, 0.315], [-3.076, 3.552, 0.315], [-1.538, 6.215, 0.315], [-1.538, 0.888, 0.315], [0.0, 3.552, 0.315], [1.538, 6.215, 0.315], [-6.152, 3.552, 2.203], [3.076, 3.552, 2.203], [-3.076, 3.552, 2.203], [-1.538, 6.215, 2.203], [-1.538, 0.888, 2.203], [0.0, 3.552, 2.203], [1.538, 6.215, 2.203], [0.0, 1.776, 2.826], [1.538, 4.44, 2.826], [-4.614, 4.44, 2.826], [4.614, 4.44, 2.826], [-3.076, 1.776, 2.826], [-1.538, 4.44, 2.826], [0.0, 7.103, 2.826], [0.004, 1.779, 4.72], [1.537, 4.437, 4.717], [-4.614, 4.438, 4.719], [4.614, 4.435, 4.723], [-3.075, 1.772, 4.72], [-1.535, 4.441, 4.722], [-0.002, 7.105, 4.722], [-6.155, 3.554, 5.362], [3.07, 3.548, 5.35], [-3.072, 3.548, 5.347], [-1.536, 6.216, 5.363], [-1.53, 0.887, 5.354], [0.002, 3.553, 5.362], [1.533, 6.212, 5.349], [1.533, 6.212, 7.228], [-3.072, 3.55, 7.226], [-1.52, 0.882, 7.236], [0.014, 3.546, 7.25], [3.068, 3.546, 7.233], [-6.16, 3.558, 7.251], [-1.548, 6.21, 7.254], [3.085, 5.336, 7.824], [-4.616, 2.668, 7.828], [-1.526, 2.661, 7.869], [-0.005, 5.317, 7.878], [-3.094, 5.318, 7.841], [1.541, 2.664, 7.902], [0.006, -0.009, 7.916], [-4.601, 2.657, 9.693], [3.094, 5.343, 9.696], [-1.509, 2.635, 9.753], [-0.038, 5.342, 9.776], [-3.142, 5.305, 9.739], [1.586, 2.646, 9.832], [-1.476, 7.914, 9.839], [-1.497, 0.854, 10.435], [1.547, 6.254, 10.328], [-3.075, 3.52, 10.378], [0.043, 3.518, 10.494], [3.084, 3.627, 10.398], [-1.623, 6.123, 10.41], [-6.095, 3.528, 10.483], [1.569, 4.796, 12.072], [-1.537, 4.156, 12.122], [-2.32, 1.28, 12.176], [-4.45, 2.968, 12.422], [-3.116, 6.743, 12.325], [-0.484, 6.615, 13.03], [0.332, 1.51, 12.482], [2.486, 2.741, 13.544], [-2.455, 1.551, 14.776], [-2.442, 4.354, 14.696], [0.964, 6.977, 14.944], [0.38, 4.174, 14.894], [0.073, 1.574, 15.701], [3.225, 4.269, 15.604], [-4.888, 4.167, 16.004], [-1.709, 6.858, 15.856], [1.503, 6.238, 17.474], [-1.634, 3.598, 17.357], [-1.856, 0.793, 17.504], [1.181, 3.466, 17.541], [-4.177, 3.466, 18.561], [-1.136, 6.134, 18.474], [0.714, 0.913, 18.636], [3.772, 3.591, 18.6], [-2.494, 1.51, 20.113], [0.544, 4.21, 20.089], [0.864, 6.948, 20.285], [-2.209, 4.296, 20.262]]}, "structure_relaxed_in_r2scan": {"lattice_angstrom": [[6.152, 5.327, 0.0], [-7.689, 2.664, 0.0], [-2.944, 0.23, 36.254]], "species": ["Ge", "Ge", "Zr", "Zr", "Ge", "Zr", "Zr", "Ge", "C", "Zr", "Zr", "Ge", "Si", "Si", "Si", "Si", "Si", "Si", "Si", "C", "C", "C", "C", "C", "C", "C", "Si", "Si", "Si", "Si", "Si", "Si", "Si", "C", "C", "C", "C", "C", "C", "C", "Si", "Si", "Si", "Si", "Si", "Si", "Si", "C", "C", "C", "C", "C", "C", "C", "Si", "Si", "Si", "Si", "Si", "Si", "Si", "C", "C", "C", "C", "C", "C", "C", "Si", "Si", "Si", "Si", "Si", "Si", "Si", "C", "C", "C", "C", "C", "C", "C", "Si", "Si", "Si", "Si", "Si", "Si", "Si", "C", "C", "C", "C", "C", "C", "C", "Si", "Si", "Si", "Si", "Si", "Si", "Si", "C", "C", "C", "C", "C", "C", "C", "Si", "Si", "Si", "Si", "Si", "Si", "Si", "C", "C", "C", "C", "C", "C", "C", "Si", "Si", "Si", "Si", "Si", "Si", "Si", "C", "C", "C", "C", "C", "C", "C", "Zr", "Zr", "Si", "Zr", "Zr", "Ge", "Zr", "Ge", "Zr", "Ge", "Ge", "Zr", "Ge", "Ge", "Zr", "Zr", "Zr", "Zr", "Ge", "Ge", "Ge", "Ge", "Zr", "Zr", "Zr", "Zr", "Ge", "Ge"], "cartesian_positions_angstrom": [[-4.676, 4.054, -15.072], [-1.62, 6.747, -15.071], [1.219, 6.589, -14.993], [-1.867, 3.939, -14.834], [3.86, 3.464, -13.27], [0.998, 3.154, -13.303], [-1.501, 0.877, -13.326], [-6.442, 3.12, -13.163], [-1.319, 3.141, -12.513], [-3.645, 3.419, -12.481], [-1.226, 5.899, -12.38], [1.891, 5.774, -12.483], [-1.459, 2.762, -10.579], [1.531, 2.659, -10.53], [-7.697, 2.664, -10.462], [-3.102, 5.341, -10.354], [3.026, 5.366, -10.366], [0.114, 5.286, -10.247], [-4.697, 2.588, -10.279], [-1.544, 0.945, -9.884], [-1.519, 6.197, -9.811], [-3.082, 3.535, -9.836], [3.064, 3.575, -9.793], [0.021, 3.527, -9.721], [-6.195, 3.554, -9.754], [1.553, 6.213, -9.572], [-1.538, 0.911, -7.922], [-3.079, 3.543, -7.904], [-1.532, 6.211, -7.886], [3.065, 3.555, -7.893], [0.0, 3.536, -7.857], [-6.174, 3.555, -7.877], [1.54, 6.213, -7.754], [4.613, 4.451, -7.293], [-1.547, 4.439, -7.264], [-4.616, 4.437, -7.277], [-0.013, 1.77, -7.24], [-3.059, 1.786, -7.233], [-0.017, 7.11, -7.226], [1.536, 4.422, -7.214], [-0.007, 1.772, -5.35], [1.538, 4.428, -5.336], [-4.613, 4.438, -5.365], [4.612, 4.445, -5.371], [-3.064, 1.782, -5.344], [-1.545, 4.442, -5.359], [-0.012, 7.108, -5.34], [-6.152, 3.557, -4.722], [3.081, 3.548, -4.726], [-3.077, 3.555, -4.722], [-1.546, 6.216, -4.724], [-1.538, 0.884, -4.719], [-0.008, 3.55, -4.72], [1.538, 6.217, -4.724], [-6.152, 3.552, -2.832], [3.076, 3.552, -2.832], [-3.076, 3.552, -2.832], [-1.538, 6.215, -2.832], [-1.538, 0.888, -2.832], [0.0, 3.552, -2.832], [1.538, 6.215, -2.832], [-4.614, 2.664, -2.209], [-3.076, 5.327, -2.209], [-1.538, 2.664, -2.209], [0.0, 5.327, -2.209], [0.0, 0.0, -2.209], [1.538, 2.664, -2.209], [3.076, 5.327, -2.209], [-4.614, 2.664, -0.315], [-3.076, 5.327, -0.315], [-1.538, 2.664, -0.315], [0.0, 5.327, -0.315], [0.0, 0.0, -0.315], [1.538, 2.664, -0.315], [3.076, 5.327, -0.315], [-6.152, 3.552, 0.315], [3.076, 3.552, 0.315], [-3.076, 3.552, 0.315], [-1.538, 6.215, 0.315], [-1.538, 0.888, 0.315], [0.0, 3.552, 0.315], [1.538, 6.215, 0.315], [-6.152, 3.552, 2.203], [3.076, 3.552, 2.203], [-3.076, 3.552, 2.203], [-1.538, 6.215, 2.203], [-1.538, 0.888, 2.203], [0.0, 3.552, 2.203], [1.538, 6.215, 2.203], [0.0, 1.776, 2.826], [1.538, 4.44, 2.826], [-4.614, 4.44, 2.826], [4.614, 4.44, 2.826], [-3.076, 1.776, 2.826], [-1.538, 4.44, 2.826], [0.0, 7.103, 2.826], [0.004, 1.78, 4.719], [1.538, 4.441, 4.717], [-4.614, 4.44, 4.72], [4.615, 4.439, 4.722], [-3.072, 1.774, 4.72], [-1.534, 4.442, 4.723], [-0.002, 7.107, 4.721], [-6.155, 3.555, 5.358], [3.072, 3.553, 5.344], [-3.071, 3.549, 5.345], [-1.536, 6.219, 5.362], [-1.528, 0.889, 5.353], [0.004, 3.554, 5.358], [1.535, 6.217, 5.347], [1.536, 6.219, 7.231], [-3.073, 3.556, 7.228], [-1.519, 0.889, 7.24], [0.015, 3.552, 7.25], [3.072, 3.55, 7.229], [-6.156, 3.562, 7.25], [-1.544, 6.216, 7.256], [3.088, 5.339, 7.821], [-4.614, 2.672, 7.834], [-1.525, 2.669, 7.864], [-0.0, 5.325, 7.874], [-3.092, 5.323, 7.838], [1.544, 2.668, 7.894], [0.008, -0.0, 7.911], [-4.599, 2.66, 9.705], [3.095, 5.338, 9.693], [-1.509, 2.652, 9.749], [-0.022, 5.348, 9.779], [-3.126, 5.311, 9.732], [1.588, 2.655, 9.821], [-1.482, 7.927, 9.838], [-1.516, 0.88, 10.419], [1.56, 6.248, 10.334], [-3.07, 3.528, 10.377], [0.047, 3.535, 10.469], [3.092, 3.621, 10.399], [-1.608, 6.135, 10.396], [-6.095, 3.54, 10.483], [1.59, 4.794, 12.107], [-1.533, 4.176, 12.135], [-2.264, 1.294, 12.193], [-4.452, 2.969, 12.419], [-3.114, 6.733, 12.331], [-0.5, 6.608, 13.057], [0.379, 1.473, 12.492], [2.481, 2.733, 13.593], [-2.482, 1.558, 14.762], [-2.463, 4.328, 14.709], [0.949, 6.948, 14.982], [0.348, 4.179, 14.918], [0.044, 1.57, 15.738], [3.242, 4.242, 15.525], [-4.91, 4.13, 16.035], [-1.728, 6.829, 15.894], [1.498, 6.228, 17.519], [-1.663, 3.592, 17.348], [-1.871, 0.797, 17.509], [1.149, 3.461, 17.547], [-4.211, 3.443, 18.597], [-1.156, 6.119, 18.478], [0.698, 0.884, 18.619], [3.75, 3.565, 18.55], [-2.503, 1.516, 20.121], [0.519, 4.182, 20.106], [0.873, 6.924, 20.318], [-2.243, 4.274, 20.274]]}}], "notes_on_the_results": {"notes": ["the search could add or remove atoms at the chemical potentials given, as if from a reservoir, and the interface energy includes what that gained; had the two crystals been their only source, with pure elements left over, the same cells would give 2.56 J/m², or less if those elements reacted in turn"]}, "run_times": ["structure search with the learned potential PET-MAD, 2 runs (166 to 199 atoms): 1,030 to 1,134 s each on 16 vCPUs (AMD EPYC).", "r²SCAN relaxation in our DFT code, 2 runs (166 to 199 atoms): 156 to 619 s each on 16 vCPUs (AMD EPYC).", "r²SCAN single point in our DFT code (199 atoms): 737 s on 16 vCPUs (AMD EPYC).", "r²SCAN single point in our DFT code (166 atoms): 131 s on 16 vCPUs (AMD EPYC)."]}